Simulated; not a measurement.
{"formula": "Y4PtSe3", "space_group": "I4/mmm", "property": "magnetic ground state among collinear orders", "method": {"name": "r²SCAN", "program": "dft", "known_error": "On metals with no moment on V to Ni or in an f shell in our tests, it told rightly whether a magnet has a net moment or is an antiferromagnet in 4 of 7, gave moments to 7 of 18 that have no magnetic order, and made weak magnets' moments several times too large."}, "notes": ["The moments are spins alone, and a site's is that within a sphere whose radius is about 0.4 of its atom's shortest bond.", "A label such as Y1 counts that element's sites, in the structure's order.", "The values with spin–orbit coupling rest on a further run, with no atom moved and the spins started along c. All the others leave it out."], "caution": "Some of these results are doubtful; see the notes after them.", "structure": {"cell": {"a": 5.803, "c": 11.56}, "sites": [["Y", "4c", 0, 0.5, 0], ["Y", "4e", 0, 0, 0.2405], ["Pt", "2a", 0, 0, 0], ["Se", "2b", 0, 0, 0.5], ["Se", "4d", 0, 0.5, 0.25]], "relaxed_in": "r²SCAN", "starting_structure": "a calculated one, made by putting other elements into a structure from the Materials Project or the Crystallography Open Database and relaxing it with the learned potential PET-OMat"}, "values": {"magnetic_order": "ferromagnetic", "kind_of_order_is_decided_in_this_method": false, "net_moment_μB_per_formula_unit": 1.39, "magnetisation_T": 0.083, "site_moments_μB": {"Y1": 0.13, "Y2": 0.08}, "spin_polarisation_at_fermi_level_percent": -15, "with_spin_orbit": {"net_spin_moment_μB_per_formula_unit": 1.16}, "without_it_on_the_same_k_points": {"net_spin_moment_μB_per_formula_unit": 1.49}, "list_of_orders": [{"order": "parallel spins", "energy_meV_per_magnetic_atom": 0}, {"order": "no moments", "energy_meV_per_magnetic_atom": 9.2}]}, "ground_state": {"method": "r²SCAN", "program": "dft", "energy_above_hull_meV_per_atom": 67}, "notes_on_the_results": {"notes": ["By their coarse meshes of k-points, the list's energies can be several meV off.", "The polarisation is averaged over about 0.1 eV, and is negative since it favours the minority spin.", "The magnetic order is undecided, since the lowest states are too close to rank with confidence. One of them has no moments, and the values are for another. The pairs that Se bridges at over 140° are Y–Se–Y at 5.78 to 6.00 Å (176 to 180°). DFT often gives a metal weak moments that the real one lacks, so this one's may not be real.", "This is the lowest state found from eight collinear starts. The list's distances and energies, per Y, are from rougher runs with fewer k-points, on the structure relaxed from parallel spins. With the two compared states relaxed and with the full k-points, the best other state lies 3.6 meV per Y higher. Most of the moment lies outside the spheres of the atoms that count as magnetic, so these energies aren't couplings between those atoms' spins."]}}